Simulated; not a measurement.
{"formula": "Pb(OH)Br", "space_group": "Pnma", "property": "refractive index and optical absorption", "method": {"name": "r²SCAN by independent particles, moved to HSE06's gap, without excitons, local fields, phonons or spin–orbit coupling", "program": "dft", "known_error": "In our tests on 54 crystals with direct gaps over 1.2 eV, it missed the refractive index measured below the gap by 3% on average, while Abbe numbers were about a quarter too high, and absorption near the edge was often only half the measured."}, "notes": ["If p, d or f levels of Pb form a band edge, spin–orbit coupling mixes them, which can shrink the spread between polarisations.", "The onsets share the error of HSE06's gap. In our tests on ten halides of Tl or Pb, HSE06 without spin–orbit coupling missed the measured gap by 0.3 eV on average, either way.", "In our tests on five halides of Tl or Pb, HSE06's gap with the coupling was 0.4 to 1.0 eV narrower than the measured one.", "Coordinates of k are in the reciprocal axes of the conventional cell.", "The remaining notes are on the crystal's structure and ground state.", "The gap in r²SCAN is typically 20 to 30% too narrow, by our tests.", "With spin–orbit coupling a gap in r²SCAN is usually too narrow, so it needn't be nearer the real one than the gap without."], "caution": "Some of these results are doubtful; see the notes after them.", "values": {"refractive_index_at_long_wavelengths": 2.14, "electronic_permittivity": 4.6, "refractive_index_at_589_nm": 2.23, "refractive_index_at_589_nm_by_polarisation": {"along a": 2.18, "along b": 2.23, "along c": 2.27}, "birefringence_at_long_wavelengths": 0.07, "birefringence_at_589_nm": 0.087, "abbe_number": 18, "onset_of_direct_absorption_at_1_per_μm_eV": 4.18, "onset_above_band_gap_eV": 0.06, "onset_of_direct_absorption_at_10_per_μm_eV": 4.61, "direct_absorption_at_589_nm_per_μm": 0, "efficiency_of_an_ideal_solar_cell_0.5_μm_thick_by_direct_absorption_percent": 0.0}, "structure": {"cell": {"a": 7.447, "b": 4.11, "c": 10.078}, "sites": [["Pb", "4c", 0.1954, 0.25, 0.0822], ["O", "4c", 0.3794, 0.25, 0.4612], ["H", "4c", 0.3018, 0.25, 0.3842], ["Br", "4c", 0.4418, 0.25, 0.8187]], "relaxed_in": "r²SCAN", "starting_structure": "a calculated one from the Materials Project"}, "ground_state": {"method": "r²SCAN", "program": "dft", "energy_above_hull_meV_per_atom": 0, "magnetic_order": "none"}, "notes_on_the_results": {"notes": ["Every transition is moved up by 0.51 eV, which makes the least direct gap 4.16 eV, as in HSE06. The band gap in HSE06 is 4.11 eV, and without phonons nothing is absorbed between the two.", "The transition across r²SCAN's least direct gap, at a point near k = (0.25, 0, 0), is allowed: its Kane energy 2|p|²/m is 1.38 eV, as a mean over polarisations (0.00 along a, 0.00 along b and 4.1 along c).", "Some polarisation reaches 1 per μm at 4.16 eV, and at 4.51 eV all of them do, a spread of 0.35 eV. By axis, it is first reached at 4.29 eV along a, 4.51 eV along b and 4.16 eV along c.", "Up to 11 eV, the mean ε₂, smoothed, has peaks of 8.7 at 6.0 eV and 3.1 at 9.8 eV.", "Spin–orbit coupling, which is left out, narrows the least direct gap by 0.37 eV, and may move the onsets by as much."]}, "run_times": {"this_property": ["HSE06 single point with band energies (16 atoms, 30 k-points, bands at 7 k-points): 18 s on 16 vCPUs (AMD EPYC).", "r²SCAN single point with independent-particle optics, 2 runs (16 atoms, 60 k-points): 15 s (1 k-point for the optics, 33 empty bands) and 3.2 min (61 empty bands) on 4 vCPUs (AMD EPYC).", "Together these used 19 vCPU-minutes."]}}